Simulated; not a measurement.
{"formula": "AgCu2PSe4", "space_group": "I-42m", "property": "doping limits", "method": {"name": "r²SCAN supercells of the charged native defects, at one k-point, corrected for their size, and set against HSE06's band edges", "program": "VASP 6.6.1, with our DFT code for the band edges and the permittivity, and pydefect 0.10.1 for the correction", "known_error": "Where two crystals' limits differed by 0.75 eV or more, the one with the lower value had reached the higher measured carrier density in 26 of 26 p-type pairs, mostly against three oxides, and 36 of 47 n-type ones, and in wide gaps the limits can be too hopeful by 0.7 eV or more."}, "notes": ["A limit is the Fermi level at which the first of these native defects costs nothing, and says nothing of whether a dopant dissolves or is shallow.", "The remaining notes are on the crystal's structure and ground state.", "r²SCAN puts Cu's and Ag's filled d levels too high, so such a compound's gap is typically 0.6 to 1.1 eV too narrow, and can close."], "structure": {"cell": {"a": 5.788, "c": 10.389}, "sites": [["Ag", "2a", 0, 0, 0], ["Cu", "4d", 0, 0.5, 0.25], ["P", "2b", 0, 0, 0.5], ["Se", "8i", 0.2214, 0.2214, 0.3693]], "relaxed_in": "r²SCAN", "starting_structure": "a calculated one from the Alexandria database"}, "values": {"host_band_gap_eV": 1.25, "p_type_limit_above_valence_band_eV": -0.74, "n_type_limit_below_conduction_band_eV": 0.82, "growth_for_these_limits": "the best for each doping", "are_only_lower_bounds": true}, "ground_state": {"method": "r²SCAN", "program": "our DFT code", "energy_above_hull_meV_per_atom": 0, "magnetic_order": "none"}, "notes_on_the_results": {"notes": ["The limits are from vacancies of Ag, Cu, P and Se; the vacancy of a whole PSe₄ ion; interstitial Ag, Cu, P and Se; the antisites Se on Ag, Se on Cu, Se on P, Ag on Se, Cu on Se, P on Ag, P on Cu, Cu on P and P on Se. Net charges are in brackets, with any spin. With its electrons paired, each is taken at its usual charges, or, if it has none, at growing charges of both signs, up to one that is too great for it, and beyond 4 only as far as its ions' full charges lead. Unpaired electrons are tried where one of those states has a level for them. A listed state needn't be the defect's stable one anywhere in the gap, and at a high charge may include carriers that the host traps beside it. No molecular ion was calculated as an interstitial. The supercell has 48 atoms, and its images lie 10.5 Å apart. There, at one mean-value k-point, away from Γ, VASP relaxed 68 defect structures with PBEsol, and then, with r²SCAN, each defect's best at each charge that it held. A relaxation stops, often at its first step in the second functional, once it is predicted to gain under 4 meV more in the first or 8 meV in the second, and that gain is counted. One that runs out of steps may have up to 50 meV left. The size correction (after Kumagai and Oba) uses a static permittivity of 12.1 to 12.3 by axis, from our DFT code's perturbation theory with r²SCAN. That functional gives this crystal a direct gap of only 0.53 eV, so the permittivity is a rough one, from a coarse k-mesh that avoids the points of high symmetry.", "Aligned by the mean electrostatic potential, HSE06's valence-band top lies 0.52 eV below r²SCAN's, and its conduction-band bottom 0.21 eV above r²SCAN's, whose gap is 0.53 eV with the supercell's settings. The chemical potentials are bounded by the crystal's competing phases, calculated in our DFT code with r²SCAN at 0 K. Any lower form of its own formula is ignored.", "p-type limit: −0.74 eV, counted from the valence-band top into the gap, and so inside the band. Only with the Fermi level there would interstitial Ag (+) and Se on Ag (+) cost nothing. This is in the growth that favours p-type doping most, with chemical potentials, counted from the elements at 0 K, of −0.30 eV for Ag, −0.40 eV for Cu, −0.43 eV for P and 0.00 eV for Se, in equilibrium with solid CuSe from our own calculations, solid Ag₂PSe₃ from the Materials Project and solid Cu₃PSe₄ from the Materials Project.", "In that growth, with the Fermi level at the valence-band top, the formation energies, in the order in which the donors would pin it, are 0.74 eV for interstitial Ag (+), 0.74 eV for Se on Ag (+), 0.76 eV for interstitial Cu (+), 0.82 eV for Se on P (+), 1.92 eV for interstitial P (2+, spin 1/2), 1.99 eV for P on Cu (2+), 3.00 eV for interstitial P (3+), 1.28 eV for Ag on Se (+), 1.48 eV for Se on Cu (+), 1.95 eV for Cu on Se (+) and 2.30 eV for interstitial P (+). Where a defect costs more at a greater charge, by these energies it never takes that charge with the Fermi level in the gap. For the PSe₄ vacancy (3+) there is only a rough estimate from PBEsol, by which it would pin the Fermi level later. Interstitial Ag (+) has 2 Cu at 2.68 Å, 4 Se at 2.67 to 2.86 Å, 1 Ag at 2.72 Å and 1 P at 3.12 Å, and one Ag atom has moved 1.4 Å away from it.", "n-type limit: 0.82 eV, counted from the conduction-band bottom into the gap. With the Fermi level there, the Cu vacancy (−) costs nothing. This is in the growth that favours n-type doping most, with chemical potentials, counted from the elements at 0 K, of −0.19 eV for Ag, −0.29 eV for Cu, −0.31 eV for P and −0.12 eV for Se, in equilibrium with solid CuSe from our own calculations, solid Ag₂PSe₃ from the Materials Project, solid Cu₃PSe₄ from the Materials Project and solid Ag₇PSe₆ from the Materials Project.", "In that growth, with the Fermi level at the conduction-band bottom, the formation energies, in the order in which the acceptors would pin it, are −0.82 eV for the Cu vacancy (−), −0.76 eV for the Ag vacancy (−), 0.27 eV for Cu on P (3−, spin 1/2), 1.00 eV for Cu on P (4−), 0.26 eV for P on Se (−), 1.82 eV for the P vacancy (4−, spin 1/2), 2.72 eV for the P vacancy (5−), 2.25 eV for Ag on Se (3−), 2.31 eV for Cu on Se (3−, spin 1), 3.16 eV for Ag on Se (4−, spin 1/2), 1.78 eV for Cu on Se (2−, spin 1/2), 2.22 eV for the Se vacancy (2−), 2.30 eV for Ag on Se (2−, spin 1/2), 2.52 eV for interstitial Se (2−), 1.55 eV for Cu on Se (−), 1.66 eV for Ag on Se (−) and 2.45 eV for interstitial Se (−, spin 1/2). Where a defect costs more at a greater charge, by these energies it never takes that charge with the Fermi level in the gap. For a lower form of interstitial Se (2−) and Cu on Se (4−) there is only a rough estimate from PBEsol, by which each would pin the Fermi level later. Around the Cu vacancy (−), its 4 nearest Se (at first 2.40 Å away) move about 0.15 Å inwards.", "The Se vacancy (2+), the Se vacancy (+), interstitial P (5+), interstitial P (4+), Se on Ag (3+), Se on Ag (2+), Se on Cu (3+), Se on Cu (2+), Ag on Se (3+), Ag on Se (2+), Cu on Se (3+), Cu on Se (2+), P on Ag (4+), P on Ag (2+), P on Ag (3+), P on Ag (+), P on Cu (4+), P on Cu (+) and P on Cu (3+) are left out, since each doesn't hold that charge here, and takes electrons from the valence band or from distant atoms. The Se vacancy (−) is left out, since it doesn't hold that charge here, and gives electrons to the conduction band or to distant atoms. Whether a defect holds a charge was tested only in PBEsol or r²SCAN, so a state that is left out might be held with the Fermi level between r²SCAN's band edge and HSE06's. The p-type limit lies beyond r²SCAN's own band edge, so such a state could pin the Fermi level sooner. Ag on Cu and Cu on Ag weren't calculated, being neutral at the ions' usual charges. But such an added ion may take another charge, so a limit may be too hopeful. A hole or an electron in a wide orbital that is made of a band's own states is taken to move with that band's edge from r²SCAN to HSE06. The formation energies above include that change, which is 1.03 eV for interstitial P (3+), 0.42 eV for the Se vacancy (2−), 0.21 eV for Ag on Se (2−, spin 1/2) and 0.21 eV for Ag on Se (4−, spin 1/2). Far inside a band, a charge state that wasn't calculated can form first. So may one that the defect doesn't hold at the band's edge. Such a limit can therefore be too hopeful, by up to about 1 eV."]}, "run_times": {"this_property": ["Our DFT code, r²SCAN single point (8 atoms, 75 k-points): 7 s on 4 vCPUs (AMD EPYC).", "Our DFT code, HSE06 single point with band energies (8 atoms, 5×5×5 k-mesh, bands at 4 k-points): 80 s on 16 vCPUs (AMD EPYC).", "Our DFT code, r²SCAN single point with band energies (8 atoms, 5×5×5 k-mesh, bands at 4 k-points): 10 s on 4 vCPUs (AMD EPYC).", "Our DFT code, r²SCAN DFPT permittivity and Born charges with their ground state (8 atoms, 75 k-points): 11 min on 4 vCPUs (AMD EPYC).", "Our DFT code, r²SCAN DFPT Γ-point phonons with their ground state (8 atoms, 75 k-points): 11 min on 16 vCPUs (AMD EPYC).", "pydefect, finite-size charge corrections, 98 runs: 2 to 3 s each on 4 vCPUs (AMD EPYC), summing to 3.9 min.", "Its runs, timed or not, include those on the perfect crystal, and any on an element, but not those behind its hull of competing phases."]}}